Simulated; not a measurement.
{"formula": "CsPbI3", "space_group": "Pnma", "property": "relaxed structure and ground state", "method": {"name": "r²SCAN", "program": "dft", "spin_orbit_shift_from": {"band gap": "r²SCAN+SOC", "formation energy": "r²SCAN+SOC"}, "in_general": "The crystal is relaxed with density functional theory in a plane-wave PAW code, using r²SCAN, a meta-GGA functional, with spin. DFT starts from a learned potential's guess (PET-MAD or PET-OMat) where that lies near the starting structure, and from the starting structure too where the guess goes far. A few collinear magnetic orders are tried wherever a moment survives, and the relaxation keeps the starting symmetry unless such an order lowers it. All this is at 0 K, for perfectly ordered crystals, without zero-point energy, spin–orbit coupling, a Hubbard U or long-range dispersion forces.", "caveats": ["Two forms have this group. This is the black perovskite, and the yellow form is calculated apart."]}, "caution": "Some of these results are doubtful; see the notes after them.", "values": {"volume_Å3_per_atom": 48.84, "density_g_per_cm3": 4.9, "formation_energy_eV_per_atom": -1.193, "cohesive_energy_eV_per_atom": 2.65, "band_gap_eV": 2.1, "least_direct_gap_eV": 2.1, "formation_energy_with_spin_orbit_eV_per_atom": -1.136, "band_gap_with_spin_orbit_eV": 0.96, "magnetic_order": "none"}, "structure": {"cell": {"a": 9.065, "b": 12.57, "c": 8.571}, "sites": [["Cs", "4c", 0.077, 0.25, 0.4722], ["Pb", "4a", 0, 0, 0], ["I", "4c", 0.4945, 0.25, 0.5776], ["I", "8d", 0.1974, 0.5384, 0.692]], "relaxed_in": "r²SCAN", "starting_structure": "a measured one from the Crystallography Open Database", "before_relaxation": {"space_group": "Pnma", "cell": {"a": 8.864, "b": 12.484, "c": 8.578}, "sites": [["Cs", "4c", 0.0616, 0.25, 0.4799], ["Pb", "4a", 0, 0, 0], ["I", "4c", 0.497, 0.25, 0.5646], ["I", "8d", 0.1987, 0.5327, 0.6955]]}}, "measured": ["Measured at 295 K: a = 8.864 Å, b = 12.484 Å and c = 8.578 Å (Straus et al., Journal of the American Chemical Society, 2019; COD 4127359). The relaxed volume is 2.9% larger. In the measured cell, the relaxed fractional coordinates put every atom within 0.16 Å of its measured place."], "notes_on_the_results": {"notes": ["Relaxed CsPbI₃: space group Pnma, 20 atoms in the primitive cell, 48.84 Å³ per atom, 4.90 g/cm³", "Neighbours: Cs has 8 I at 3.89 to 4.23 Å [1 more I at 4.77 Å]. Pb has 6 I (2 at 3.21 and 4 at 3.23 Å) [PbI₆ octahedron]. I1 has 2 Pb at 3.21 Å (156° apart) and 2 Cs at 3.89 and 3.93 Å. I2 has 2 Pb at 3.23 Å (150° apart) and 3 Cs (1 at 3.90, 1 at 4.13 and 1 at 4.23 Å).", "DFT ends in this structure both from the starting structure and from a learned potential's guess.", "Formation energy: −1.193 eV per atom, from bcc Cs (space group Im-3m), fcc Pb (space group Fm-3m) and solid I₂ (space group Cmce).", "Magnetism: no moments survive from a start with parallel spins.", "Band gap (r²SCAN): 2.10 eV, direct, at Γ.", "Band gap in r²SCAN, with spin–orbit coupling: 0.96 eV, against 2.10 eV without it. The edges weren't searched for, so the gap with it may be narrower. With it the gap is direct, or nearly so.", "In r²SCAN the coupling raises the formation energy by 0.057 eV per atom, to −1.136."], "on_the_method": {"caveats": ["The edges weren't searched for, so the gap with spin–orbit coupling may be narrower. With it the gap is direct, or nearly so."]}}, "run_times": {"this_calculation": ["r²SCAN single point, 3 runs (20 atoms): from 18 s (8 k-points) to 1.7 min (18 k-points, spin-polarised) on 4 vCPUs (Intel Xeon), summing to 3.2 min.", "r²SCAN relaxation, 2 runs (20 atoms): 13 s (12 k-points, 5 steps) and 25 s (54 k-points, 4 steps) on 16 vCPUs (AMD EPYC).", "r²SCAN relaxation (20 atoms, 8 k-points, 4 steps): 63 s on 4 vCPUs (Intel Xeon).", "r²SCAN single point with band energies (20 atoms, 12 k-points, bands at 47 k-points): 33 s on 16 vCPUs (Intel Xeon).", "r²SCAN single point with band energies (20 atoms, 12 k-points, bands at 4 k-points): 37 s on 4 vCPUs (Intel Xeon).", "r²SCAN+SOC single point with band energies (20 atoms, 8 k-points, bands at 10 k-points): 43 s on 16 vCPUs (AMD EPYC).", "Together these used 50 vCPU-minutes."]}}